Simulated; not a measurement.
{"formula": "KLiSnAs2", "space_group": "C2/m", "property": "effective masses", "method": {"name": "r²SCAN+rVV10 without spin–orbit coupling or phonons, as the bare bands' conductivity masses, averaged over each edge's carriers at 300 K", "program": "The DFT code and BoltzTraP2 26.3.1"}, "notes": ["A carrier's mass is the harmonic mean over directions.", "The distance to the next band is the least at one k-point, among the states within 0.1 eV of the edge.", "Values are capped at 50 mₑ. A heavier mass is only rough, and the interpolation's noise can make it far too light.", "Coordinates of k are in the reciprocal axes of the conventional cell."], "caution": "Some of these results are doubtful; see the notes after them.", "structure": {"cell": {"a": 13.636, "b": 4.244, "c": 9.688, "beta": 100.1}, "sites": [["K", "4i", 0.1446, 0, 0.1692], ["Li", "4i", 0.1843, 0, 0.5647], ["Sn", "4i", 0.4384, 0, 0.3248], ["As", "4i", 0.1334, 0, 0.8246], ["As", "4i", 0.3728, 0, 0.5685]], "relaxed_in": "r²SCAN+rVV10", "starting_structure": "a calculated one from the Alexandria database"}, "values": {"electron_mass_mₑ": 0.13, "electron_masses_by_direction_mₑ": {"along b": 0.067, "at 10° from [101]": 0.18, "at 9° from [10−1]": 0.36}, "electron_density_of_states_mass_mₑ": 0.15, "effective_density_of_conduction_states_at_300_K_per_cm3": 1.4e+18, "conduction_bottom_at": "Γ", "distance_to_the_next_conduction_band_eV": 1.08, "hole_mass_mₑ": 0.89, "hole_masses_by_direction_mₑ": {"along b": 0.33, "along a": 3.7, "normal to the ab plane": "over 50"}, "hole_density_of_states_mass_mₑ": 2.7, "effective_density_of_valence_states_at_300_K_per_cm3": 1.1e+20, "valence_top_at": "zone-boundary point k = (1, 0, −0.5)", "distance_to_the_next_valence_band_eV": 0.26}, "ground_state": {"method": "r²SCAN+rVV10", "program": "dft", "energy_above_hull_meV_per_atom": 14, "magnetic_order": "none"}, "notes_on_the_results": {"notes": ["Holes, whose edge lies at the zone-boundary point k = (1, 0, −0.5): 0.33 mₑ along b, 3.67 along a and 90 normal to the ab plane, with a harmonic mean of 0.89. Their density-of-states mass, with all bands and valleys, is 2.69 mₑ. At the edge's own wavevector, the next band lies 0.49 eV lower. Among the states within 0.1 eV of the edge, that vertical distance falls to about 0.26 eV.", "The gap of these bands, 0.21 eV, is well under HSE06's with spin–orbit coupling, 0.59, so a light band's mass is probably too light.", "The remaining notes are on the crystal's structure and ground state.", "In r²SCAN+rVV10, a gap as narrow as this crystal's is often half the real one, or less."], "on_the_method": {"known_error": "These bands' gap is far from HSE06's, which our tests don't cover, and a light band's mass can then be off by a factor of two or more."}}, "run_times": {"this_property": ["r²SCAN+rVV10 single point with band energies, 6 runs (10 atoms, 96 k-points): from 5 s (bands at 58 k-points) to 29 s (bands at 320 k-points) on 16 vCPUs, summing to 82 s.", "r²SCAN+rVV10 single point with band energies (10 atoms, 96 k-points, bands at 1 k-point): 23 s on 4 vCPUs (Intel Xeon).", "BoltzTraP2, band interpolation and Boltzmann transport (10 atoms, 3 bands, 667 irreducible k-points): 23 s on 4 vCPUs (AMD EPYC).", "Together these used 25 vCPU-minutes."]}}